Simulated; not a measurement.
{"formula": "In2CrCl2F2", "space_group": "P-1", "property": "refractive index and optical absorption", "method": {"name": "r²SCAN+U+rVV10 by independent particles, moved to HSE06's gap, without excitons, local fields, phonons or spin–orbit coupling", "program": "dft", "known_error": "We have no test on magnets, and in our tests on 54 other crystals with direct gaps over 1.2 eV, it missed the refractive index measured below the gap by 3% on average."}, "notes": ["In a magnet one shift for all transitions is crude, and those within an ion's own shell, which colour many such crystals, are missing. Local fields would lower the index and the absorption most for light polarised perpendicular to its layers. In our tests on four layered semiconductors, that index less the one within the layers was 0.2 to 0.6 too high, so a large birefringence may be half the real one, and a small one many times too small or of the wrong sign.", "Spin–orbit coupling, which is left out, may change the gap and this spectrum.", "The onsets share the error of HSE06's gap. In our tests on 44 magnetic insulators of 3d metals, HSE06 missed the measured gap, mostly an edge of absorption, by 0.7 eV on average, and was usually too wide.", "The remaining notes are on the crystal's structure and ground state.", "In our tests on five chlorides and bromides, the gap in r²SCAN with a U was up to 1.5 eV too narrow. We have tested no fluoride, whose gap may be several eV too narrow.", "r²SCAN+U+rVV10 can choose the wrong magnetic order, or give one to a crystal that really has none."], "structure": {"cell": {"a": 3.7, "b": 6.309, "c": 7.064, "alpha": 99.69, "beta": 102.98, "gamma": 106.65}, "sites": [["In", "2i", 0.4392, 0.6165, 0.2818], ["Cr", "1a", 0, 0, 0], ["Cl", "2i", 0.2754, 0.8804, 0.7324], ["F", "2i", 0.1307, 0.3087, 0.952]], "relaxed_in": "r²SCAN+U+rVV10 (U = 1 eV on Cr)", "starting_structure": "a calculated one from the Alexandria database"}, "values": {"refractive_index_at_long_wavelengths": 2.1, "electronic_permittivity": 4.41, "refractive_index_at_589_nm": 2.22, "refractive_index_at_589_nm_by_polarisation": {"at 39° from c": 2.15, "at 26° from b": 2.21, "at 9° from a": 2.29}, "birefringence_at_long_wavelengths": 0.104, "birefringence_at_589_nm": 0.138, "abbe_number": null, "onset_of_direct_absorption_at_1_per_μm_eV": 2.67, "onset_above_band_gap_eV": 0.17, "onset_of_direct_absorption_at_10_per_μm_eV": 3.88, "direct_absorption_at_589_nm_per_μm": 0, "efficiency_of_an_ideal_solar_cell_0.5_μm_thick_by_direct_absorption_percent": 9.1}, "ground_state": {"method": "r²SCAN+U+rVV10", "program": "dft", "energy_above_hull_meV_per_atom": 48, "magnetic_order": "antiferromagnetic"}, "notes_on_the_results": {"notes": ["Every transition is moved up by 1.12 eV, which makes the least direct gap 2.53 eV, as in HSE06. The band gap in HSE06 is 2.49 eV, and without phonons nothing is absorbed between the two.", "The transition across r²SCAN+U+rVV10's least direct gap is forbidden or nearly so: its Kane energy 2|p|²/m is under 0.01 eV. The first transition at that point whose mean Kane energy is 1 eV or more lies 1.72 eV higher.", "Some polarisation reaches 1 per μm at 2.61 eV, and at 3.31 eV all of them do, a spread of 0.70 eV. The first polarisation lies at 29° from c and the last at 25° from b, 84° apart.", "Up to 10 eV, the mean ε₂, smoothed by 0.1 eV, has a peak of 5.2 at 5.0 eV.", "The mean index rises by 0.1369 from 656 to 486 nm, for an Abbe number of 8.9, which doesn't count, since the crystal absorbs at or near those wavelengths.", "Sunlight (AM1.5G) offers 6.3 mA/cm² above the band gap of 2.49 eV, of which a film 500 nm thick on a mirror, with no reflection at its front, absorbs 4.5. With only the radiative loss of a perfect absorber with that gap, a film's efficiency would be 9.1%."]}, "run_times": {"this_property": ["HSE06 single point with band energies (14 atoms, 36 k-points, bands at 8 k-points, spin-polarised): 62 s on 16 vCPUs (Intel Xeon).", "r²SCAN+U+rVV10 single point with independent-particle optics (14 atoms, 150 k-points, 135 bands, k·p interpolation between the k-points, spin-polarised): 88 s on 16 vCPUs (Intel Xeon).", "r²SCAN+U+rVV10 single point with independent-particle optics (14 atoms, 150 k-points, 1 k-point for the optics, 31 empty bands, spin-polarised): 70 s on 16 vCPUs (Intel Xeon).", "Together these used 59 vCPU-minutes."]}}